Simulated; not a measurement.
{"formula": "Tl3ErSb2S6", "space_group": "C2/m", "property": "Bader charges", "method": {"name": "r²SCAN+rVV10, with Bader's analysis of the density", "program": "our DFT code", "known_error": "In our tests on ten compounds of lanthanides with 4f in the core, our DFT code's charge on the lanthanide was 0.03 to 0.08 e higher than VASP's, and no other element's differed by more."}, "notes": ["A Bader charge is not an oxidation state: in a salt it's usually smaller, and in an alloy it also counts how the atoms share the space.", "Our own script averages the atoms' charges, and gives any maximum of the density on a bond between two like atoms of a non-metal or metalloid to those atoms.", "The values leave out spin–orbit coupling.", "The remaining notes are on the crystal's structure and ground state.", "Er is calculated as trivalent, with its 4f electrons held in the core, so their moment and levels are left out. Its PAW file is pslibrary's, regenerated with an added f projector that was set by agreement with VASP.", "Without spin–orbit coupling, a narrow gap in r²SCAN+rVV10 of a compound of Sb, Te, Hg or Tl can be too wide as well as too narrow.", "With spin–orbit coupling a gap in r²SCAN+rVV10 is usually too narrow, so it needn't be nearer the real one than the gap without.", "The ground state's values with spin–orbit coupling are our DFT code's without it, plus the changes that VASP finds in r²SCAN, since our DFT code can't add it with our PAW files that hold 4f electrons in the core."], "caution": "The crystal's structure or ground state is in some doubt; see the notes after the results.", "values": {"mean_charges_e": {"Tl": 0.6, "Er": 1.94, "Sb": 1.3, "S": -1.05}, "mean_basin_volumes_Å3": {"Tl": 29.1, "Er": 15.0, "Sb": 20.0, "S": 27.1}}, "structure": {"cell": {"a": 6.91, "b": 11.972, "c": 7.72, "beta": 107.34}, "sites": [["Tl", "2a", 0, 0, 0], ["Tl", "4g", 0, 0.3338, 0], ["Er", "2d", 0, 0.5, 0.5], ["Sb", "4h", 0, 0.1665, 0.5], ["S", "4i", 0.2377, 0, 0.7016], ["S", "8j", 0.2318, 0.3353, 0.7022]], "relaxed_in": "r²SCAN+rVV10", "starting_structure": "a calculated one from the Alexandria database"}, "ground_state": {"method": "r²SCAN+rVV10", "program": "our DFT code", "energy_above_hull_meV_per_atom": 26, "magnetic_order_without_4f_moments": "none"}, "notes_on_the_results": {"notes": ["The remaining notes are on the crystal's structure and ground state.", "The ground state's band edges weren't searched for again with spin–orbit coupling, so its gap with that may be too wide."]}, "run_times": {"this_property": ["Our DFT code, r²SCAN+rVV10 single point with Bader charges (12 atoms, 160 k-points): 39 s on 16 vCPUs (Intel Xeon)."]}}